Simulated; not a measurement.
{"material": "β-AlIn₀.₅Ga₀.₅O₃/β-Ga₂O₃ on β-Al₀.₂₅Ga₁.₇₅O₃(−201)", "family": "junctions of β-Ga₂O₃'s alloys", "design": {"substrate": "beta-Al0.25Ga1.75O3", "face": "-201", "first": "beta-AlIn0.5Ga0.5O3", "second": "beta-Ga2O3"}, "junction": "β-AlIn₀.₅Ga₀.₅O₃/β-Ga₂O₃ on β-Al₀.₂₅Ga₁.₇₅O₃(−201)", "structure": "β-gallia", "substrate": "β-Al₀.₂₅Ga₁.₇₅O₃", "face": "(−201)", "method": {"program": "dft", "version": "0.2.0 for most permittivities and relaxations of superlattices", "settings": "PAW at 520 eV. Each layer is relaxed in r²SCAN as a strained bulk crystal. Its band edges are those of a dielectric-dependent hybrid, which is PBE0 with its share of exact exchange set once to the inverse of the layer's electronic permittivity in r²SCAN. r²SCAN adds the shifts from a finer k-mesh and from spin–orbit coupling. The potentials at the atoms of an r²SCAN superlattice line up the two layers, whose middles are held while the interfaces relax, and the barriers are the mean of its two interfaces'."}, "check_against_measurements": {"summary": "The barrier for electrons was compared with 10 measured junctions of β-(Al,Ga)₂O₃ on β-Ga₂O₃ (Bhuiyan et al., 2020, 2021 and 2023; Wakabayashi et al., 2018), each a valence offset from photoemission plus measured gaps, with up to 52% Al, which was rounded to eighths. Its mean error was 0.07 eV in a value and 0.12 eV in a change between two junctions, but nine of the ten come from one laboratory and are uncertain by 0.15 to 0.2 eV, and four are on (100), which isn't offered here since its calculated value depends by up to 0.2 eV on where the alloy's cell is cut. The barrier for holes, on which the type of alignment rests, failed its check, and the face's effect, alloys with In or more Al, other substrates and the gaps are unchecked.", "properties": {"barrier for electrons": {"bar": "met", "least_change_taken_as_resolved": "0.2 eV"}}, "failed": {"barrier for holes": "an error in a change of 0.133 eV, against a bar of 0.06 and 0.125 for predicting no change"}}, "warnings": "An alloy is one small ordered cell, the interfaces are undoped, and the atoms don't vibrate. Whether a layer could be grown, or would relax its strain, separate or take another structure, is untested.", "definitions": "The barrier for electrons is the second layer's conduction edge less the first's, and that for holes is the first's valence edge less the second's. Of the four methods, the last is the result, and the only one that the check against measurements speaks of. The substrate only sets the lattice in the plane. Strain is positive under tension, against a lattice that in an alloy is interpolated linearly between calculated ones.", "barriers_from_the_first_layer_into_the_second_eV": {"r²SCAN": {"electrons": -0.262, "holes": 0.427}, "HSE06": {"electrons": -0.17, "holes": 0.424}, "dielectric-dependent hybrid": {"electrons": -0.248, "holes": 0.254}, "that hybrid with spin–orbit coupling": {"electrons": -0.248, "holes": 0.253}}, "calculated_alignment": "staggered (type II)", "layers": [{"material": "β-AlIn₀.₅Ga₀.₅O₃", "is_an_ordered_model_of_an_alloy": true, "strains_along_the_cell_vectors_in_the_plane_percent": [-2.08, -1.47], "principal_strains_in_the_plane_percent": [-2.08, -1.47], "strain_along_the_growth_percent": 1.89, "mean_bonds_A": {"In–O": 2.124, "Al–O": 1.964, "Al–O in tetrahedra": 1.787, "Ga–O in tetrahedra": 1.827}, "electronic_permittivity_r2scan": 3.44, "share_of_exact_exchange": 0.291, "orbitals_of_the_edges_r2scan": {"valence": {"O 2s": 0.005, "O 2p": 0.97, "Al 3p": 0.017}, "conduction": {"O 2s": 0.264, "O 2p": 0.139, "In 5s": 0.231, "In 5p": 0.026, "Al 3s": 0.101, "Al 3p": 0.01, "Ga 4s": 0.227}}, "gap_eV": {"r²SCAN": 2.899, "HSE06": 3.973, "dielectric-dependent hybrid": 5.112, "that hybrid with spin–orbit coupling": 5.113}, "structure_before_relaxing_A": {"symbols": ["O", "O", "O", "O", "O", "O", "O", "O", "O", "O", "O", "O", "In", "Al", "In", "Al", "Al", "Ga", "Al", "Ga"], "cell": [[14.667511, 0.0, 0.0], [0.0, 3.023, 0.0], [3.478483, 0.0, 4.743083]], "positions": [[3.29231, 0.0, 1.029249], [10.626066, 1.5115, 1.029249], [13.012638, 0.0, 1.043478], [5.678883, 1.5115, 1.043478], [8.196884, 0.0, 1.256917], [15.530639, 1.5115, 1.256917], [9.949111, 0.0, 3.486166], [2.615355, 1.5115, 3.486166], [5.133356, 0.0, 3.699605], [12.467112, 1.5115, 3.699605], [14.853684, 0.0, 3.713834], [7.519928, 1.5115, 3.713834], [5.007825, 0.0, 0.028458], [12.34158, 1.5115, 0.028458], [13.138169, 0.0, 4.714625], [5.804414, 1.5115, 4.714625], [14.686651, 0.0, 1.826087], [7.352896, 1.5115, 1.826087], [3.459343, 0.0, 2.916996], [10.793099, 1.5115, 2.916996]]}, "structure_after_relaxing_A": {"symbols": ["O", "O", "O", "O", "O", "O", "O", "O", "O", "O", "O", "O", "In", "Al", "In", "Al", "Al", "Ga", "Al", "Ga"], "cell": [[14.667511, 0.0, 0.0], [0.0, 3.023, 0.0], [3.410582, 0.0, 4.781053]], "positions": [[3.070909, 0.0, 1.156009], [10.854895, 1.5115, 0.980172], [13.163554, 0.0, 0.889888], [5.595485, 1.5115, 1.302881], [8.111437, 0.0, 1.350927], [15.43543, 1.5115, 1.303091], [9.966657, 0.0, 3.430126], [2.642664, 1.5115, 3.477961], [4.914539, -0.0, 3.891165], [12.482609, 1.5115, 3.478172], [15.007185, 0.0, 3.625044], [7.223199, 1.5115, 3.800881], [4.938526, -0.0, 0.053369], [12.533112, 1.5115, -0.076389], [13.139568, 0.0, 4.727683], [5.544982, 1.5115, 4.857441], [14.689523, 0.0, 1.824412], [7.261691, 1.5115, 1.96522], [3.388571, 0.0, 2.956641], [10.816402, 1.5115, 2.815833]]}}, {"material": "β-Ga₂O₃", "is_an_ordered_model_of_an_alloy": false, "strains_along_the_cell_vectors_in_the_plane_percent": [-0.47, -0.53], "principal_strains_in_the_plane_percent": [-0.53, -0.47], "strain_along_the_growth_percent": 0.39, "mean_bonds_A": {"Ga–O": 1.993, "Ga–O in tetrahedra": 1.842}, "electronic_permittivity_r2scan": 3.76, "share_of_exact_exchange": 0.266, "orbitals_of_the_edges_r2scan": {"valence": {"O 2p": 0.986, "Ga 3d": 0.007}, "conduction": {"O 2s": 0.32, "O 2p": 0.009, "Ga 4s": 0.658, "Ga 4p": 0.013}}, "gap_eV": {"r²SCAN": 3.064, "HSE06": 4.227, "dielectric-dependent hybrid": 5.117, "that hybrid with spin–orbit coupling": 5.118}, "structure_before_relaxing_A": {"symbols": ["O", "O", "O", "O", "O", "O", "O", "O", "O", "O", "O", "O", "Ga", "Ga", "Ga", "Ga", "Ga", "Ga", "Ga", "Ga"], "cell": [[14.667511, 0.0, 0.0], [0.0, 3.023, 0.0], [3.436905, 0.0, 4.704784]], "positions": [[3.283288, 0.0, 1.020938], [10.617044, 1.5115, 1.020938], [13.003491, 0.0, 1.035052], [5.669735, 1.5115, 1.035052], [8.185865, 0.0, 1.246768], [15.519621, 1.5115, 1.246768], [9.918551, 0.0, 3.458016], [2.584795, 1.5115, 3.458016], [5.100925, 0.0, 3.669731], [12.434681, 1.5115, 3.669731], [14.821129, 0.0, 3.683846], [7.487373, 1.5115, 3.683846], [5.007575, 0.0, 0.028229], [12.341331, 1.5115, 0.028229], [13.096841, 0.0, 4.676555], [5.763085, 1.5115, 4.676555], [14.670644, 0.0, 1.811342], [7.336888, 1.5115, 1.811342], [3.433773, 0.0, 2.893442], [10.767528, 1.5115, 2.893442]]}, "structure_after_relaxing_A": {"symbols": ["O", "O", "O", "O", "O", "O", "O", "O", "O", "O", "O", "O", "Ga", "Ga", "Ga", "Ga", "Ga", "Ga", "Ga", "Ga"], "cell": [[14.667511, 0.0, 0.0], [0.0, 3.023, 0.0], [3.411629, 0.0, 4.708847]], "positions": [[3.278604, 0.0, 1.019244], [10.61236, 1.5115, 1.019244], [13.001489, 0.0, 1.038596], [5.667734, 1.5115, 1.038596], [8.178199, 0.0, 1.242697], [15.511955, 1.5115, 1.242697], [9.900941, 0.0, 3.466151], [2.567186, 1.5115, 3.466151], [5.077651, -0.0, 3.670251], [12.411407, 1.5115, 3.670251], [14.800536, 0.0, 3.689603], [7.466781, 1.5115, 3.689603], [5.018521, 0.0, 0.01266], [12.352277, 1.5115, 0.01266], [13.060619, 0.0, 4.696187], [5.726863, 1.5115, 4.696187], [14.653592, 0.0, 1.829856], [7.319836, 1.5115, 1.829856], [3.425548, 0.0, 2.878992], [10.759304, 1.5115, 2.878992]]}}], "superlattice": {"thicknesses_A": {"β-AlIn₀.₅Ga₀.₅O₃": 14.3, "β-Ga₂O₃": 14.1}, "atoms_held": [1, 4, 7, 10, 13, 16, 19, 22, 25, 28, 31, 34, 37, 40, 43, 46, 49, 52, 55, 58, 61, 64, 67, 70, 73, 76, 79, 82, 85, 88, 91, 94, 97, 100, 103, 106, 109, 112, 115, 118], "structure_before_relaxing_A": {"symbols": ["O", "O", "O", "O", "O", "O", "O", "O", "O", "O", "O", "O", "O", "O", "O", "O", "O", "O", "O", "O", "O", "O", "O", "O", "O", "O", "O", "O", "O", "O", "O", "O", "O", "O", "O", "O", "In", "In", "In", "Al", "Al", "Al", "In", "In", "In", "Al", "Al", "Al", "Al", "Al", "Al", "Ga", "Ga", "Ga", "Al", "Al", "Al", "Ga", "Ga", "Ga", "O", "O", "O", "O", "O", "O", "O", "O", "O", "O", "O", "O", "O", "O", "O", "O", "O", "O", "O", "O", "O", "O", "O", "O", "O", "O", "O", "O", "O", "O", "O", "O", "O", "O", "O", "O", "Ga", "Ga", "Ga", "Ga", "Ga", "Ga", "Ga", "Ga", "Ga", "Ga", "Ga", "Ga", "Ga", "Ga", "Ga", "Ga", "Ga", "Ga", "Ga", "Ga", "Ga", "Ga", "Ga", "Ga"], "cell": [[14.667511, 0.0, 0.0], [0.0, 3.023, 0.0], [5.799122, 0.0, 28.4697]], "positions": [[3.070909, 0.0, 1.156009], [6.481491, 0.0, 5.937062], [9.892073, 0.0, 10.718115], [10.854895, 1.5115, 0.980172], [14.265477, 1.5115, 5.761225], [3.008548, 1.5115, 10.542278], [13.163554, 0.0, 0.889888], [1.906625, 0.0, 5.670941], [5.317207, 0.0, 10.451994], [5.595485, 1.5115, 1.302881], [9.006067, 1.5115, 6.083934], [12.416649, 1.5115, 10.864987], [8.111437, 0.0, 1.350927], [11.522019, 0.0, 6.13198], [14.932601, 0.0, 10.913033], [0.767919, 1.5115, 1.303091], [4.178501, 1.5115, 6.084144], [7.589083, 1.5115, 10.865197], [9.966657, 0.0, 3.430126], [13.377239, 0.0, 8.211179], [16.787821, 0.0, 12.992232], [2.642664, 1.5115, 3.477961], [6.053246, 1.5115, 8.259014], [9.463828, 1.5115, 13.040067], [4.914539, 0.0, 3.891165], [8.325121, 0.0, 8.672218], [11.735703, 0.0, 13.453271], [12.482609, 1.5115, 3.478172], [15.893191, 1.5115, 8.259225], [4.636262, 1.5115, 13.040278], [15.007185, 0.0, 3.625044], [3.750256, 0.0, 8.406097], [7.160838, 0.0, 13.18715], [7.223199, 1.5115, 3.800881], [10.633781, 1.5115, 8.581934], [14.044363, 1.5115, 13.362987], [4.938526, 0.0, 0.053369], [8.349108, 0.0, 4.834422], [11.75969, 0.0, 9.615475], [18.332234, 1.5115, 28.393311], [1.276183, 1.5115, 4.704664], [4.686765, 1.5115, 9.485717], [13.139568, 0.0, 4.727683], [16.55015, 0.0, 9.508736], [5.293221, 0.0, 14.289789], [5.544982, 1.5115, 4.857441], [8.955564, 1.5115, 9.638494], [12.366146, 1.5115, 14.419547], [14.689523, 0.0, 1.824412], [3.432594, 0.0, 6.605465], [6.843176, 0.0, 11.386518], [7.261691, 1.5115, 1.96522], [10.672273, 1.5115, 6.746273], [14.082855, 1.5115, 11.527326], [3.388571, 0.0, 2.956641], [6.799153, 0.0, 7.737694], [10.209735, 0.0, 12.518747], [10.816402, 1.5115, 2.815833], [14.226984, 1.5115, 7.596886], [2.970055, 1.5115, 12.377939], [13.51035, 0.0, 15.362403], [16.921979, 0.0, 20.07125], [5.666097, 0.0, 24.780097], [6.176595, 1.5115, 15.362403], [9.588224, 1.5115, 20.07125], [12.999853, 1.5115, 24.780097], [8.565724, 0.0, 15.381755], [11.977353, 0.0, 20.090602], [15.388982, 0.0, 24.799449], [15.89948, 1.5115, 15.381755], [4.643598, 1.5115, 20.090602], [8.055227, 1.5115, 24.799449], [3.742434, 0.0, 15.585856], [7.154063, 0.0, 20.294703], [10.565692, 0.0, 25.00355], [11.07619, 1.5115, 15.585856], [14.487819, 1.5115, 20.294703], [17.899448, 1.5115, 25.00355], [5.465176, 0.0, 17.80931], [8.876805, 0.0, 22.518157], [12.288434, 0.0, 27.227004], [12.798932, 1.5115, 17.80931], [16.210561, 1.5115, 22.518157], [19.62219, 1.5115, 27.227004], [15.309397, 0.0, 18.01341], [18.721026, 0.0, 22.722257], [7.465144, 0.0, 27.431104], [7.975642, 1.5115, 18.01341], [11.387271, 1.5115, 22.722257], [14.7989, 1.5115, 27.431104], [10.364771, 0.0, 18.032762], [13.7764, 0.0, 22.741609], [17.188029, 0.0, 27.450456], [17.698527, 1.5115, 18.032762], [6.442645, 1.5115, 22.741609], [9.854274, 1.5115, 27.450456], [15.250267, 0.0, 14.355819], [3.994385, 0.0, 19.064666], [7.406014, 0.0, 23.773513], [7.916512, 1.5115, 14.355819], [11.328141, 1.5115, 19.064666], [14.73977, 1.5115, 23.773513], [8.624854, 0.0, 19.039346], [12.036483, 0.0, 23.748193], [15.448112, 0.0, 28.45704], [15.958609, 1.5115, 19.039346], [19.370238, 1.5115, 23.748193], [8.114356, 1.5115, 28.45704], [10.217827, 0.0, 16.173015], [13.629456, 0.0, 20.881862], [17.041085, 0.0, 25.590709], [17.551582, 1.5115, 16.173015], [6.2957, 1.5115, 20.881862], [9.707329, 1.5115, 25.590709], [13.657294, 0.0, 17.222151], [17.068923, 0.0, 21.930998], [5.813041, 0.0, 26.639845], [6.323539, 1.5115, 17.222151], [9.735168, 1.5115, 21.930998], [13.146797, 1.5115, 26.639845]]}, "structure_after_relaxing_A": {"symbols": ["O", "O", "O", "O", "O", "O", "O", "O", "O", "O", "O", "O", "O", "O", "O", "O", "O", "O", "O", "O", "O", "O", "O", "O", "O", "O", "O", "O", "O", "O", "O", "O", "O", "O", "O", "O", "In", "In", "In", "Al", "Al", "Al", "In", "In", "In", "Al", "Al", "Al", "Al", "Al", "Al", "Ga", "Ga", "Ga", "Al", "Al", "Al", "Ga", "Ga", "Ga", "O", "O", "O", "O", "O", "O", "O", "O", "O", "O", "O", "O", "O", "O", "O", "O", "O", "O", "O", "O", "O", "O", "O", "O", "O", "O", "O", "O", "O", "O", "O", "O", "O", "O", "O", "O", "Ga", "Ga", "Ga", "Ga", "Ga", "Ga", "Ga", "Ga", "Ga", "Ga", "Ga", "Ga", "Ga", "Ga", "Ga", "Ga", "Ga", "Ga", "Ga", "Ga", "Ga", "Ga", "Ga", "Ga"], "cell": [[14.667511, 0.0, 0.0], [0.0, 3.023, 0.0], [5.799122, 0.0, 28.4697]], "positions": [[3.154178, 0.0, 1.186525], [6.481491, 0.0, 5.937062], [9.891907, 0.0, 10.70261], [10.725654, 1.5115, 0.975769], [14.265477, 1.5115, 5.761225], [2.978635, 1.5115, 10.583123], [13.087454, 0.0, 0.971584], [1.906625, 0.0, 5.670941], [5.30503, 0.0, 10.437461], [5.709529, 1.5115, 1.271001], [9.006067, 1.5115, 6.083934], [12.416609, 1.5115, 10.879834], [8.279317, 0.0, 1.313494], [11.522019, 0.0, 6.13198], [14.90278, 0.0, 10.860859], [0.712823, 1.5115, 1.321521], [4.178501, 1.5115, 6.084145], [7.587661, 1.5115, 10.866879], [9.996477, 0.0, 3.4823], [13.377239, 0.0, 8.211179], [16.619941, 0.0, 13.029666], [2.644086, 1.5115, 3.47628], [6.053246, 1.5115, 8.259015], [9.518924, 1.5115, 13.021638], [4.926716, 0.0, 3.905698], [8.325121, 0.0, 8.672218], [11.811804, 0.0, 13.371575], [12.482649, 1.5115, 3.463325], [15.893191, 1.5115, 8.259225], [4.522218, 1.5115, 13.072158], [15.00735, 0.0, 3.640549], [3.750256, 0.0, 8.406097], [7.077569, 0.0, 13.156634], [7.253112, 1.5115, 3.760036], [10.633781, 1.5115, 8.581934], [14.173603, 1.5115, 13.36739], [5.010882, 0.0, 0.033605], [8.349108, 0.0, 4.834423], [11.773676, 0.0, 9.613599], [18.22646, 1.5115, 28.501619], [1.276183, 1.5115, 4.704665], [4.670577, 1.5115, 9.486304], [13.125582, 0.0, 4.72956], [16.55015, 0.0, 9.508737], [5.220865, 0.0, 14.309554], [5.561169, 1.5115, 4.856855], [8.955564, 1.5115, 9.638495], [12.47192, 1.5115, 14.31124], [14.64099, 0.0, 1.86181], [3.432594, 0.0, 6.605465], [6.822495, 0.0, 11.353067], [7.393332, 1.5115, 1.904577], [10.672273, 1.5115, 6.746273], [14.102104, 1.5115, 11.52866], [3.409251, 0.0, 2.990092], [6.799153, 0.0, 7.737694], [10.258267, 0.0, 12.481349], [10.797153, 1.5115, 2.814499], [14.226984, 1.5115, 7.596886], [2.838414, 1.5115, 12.438582], [13.419119, 0.0, 15.335885], [16.921979, 0.0, 20.07125], [5.661849, 0.0, 24.792091], [6.320477, 1.5115, 15.383122], [9.588224, 1.5115, 20.07125], [13.014711, 1.5115, 24.750029], [8.650118, 0.0, 15.27853], [11.977353, 0.0, 20.090602], [15.389173, 0.0, 24.824828], [15.799987, 1.5115, 15.375196], [4.643598, 1.5115, 20.090602], [8.041931, 1.5115, 24.788736], [3.578084, 0.0, 15.629296], [7.154063, 0.0, 20.294703], [10.576568, 0.0, 25.031991], [11.130757, 1.5115, 15.586232], [14.487819, 1.5115, 20.294703], [17.885993, 1.5115, 24.988212], [5.4543, 0.0, 17.780868], [8.876805, 0.0, 22.518157], [12.452785, 0.0, 27.183563], [12.812386, 1.5115, 17.824647], [16.210561, 1.5115, 22.518157], [19.567623, 1.5115, 27.226627], [15.309207, 0.0, 17.988031], [18.721026, 0.0, 22.722257], [7.38075, 0.0, 27.534329], [7.988938, 1.5115, 18.024123], [11.387271, 1.5115, 22.722257], [14.898393, 1.5115, 27.437663], [10.369019, 0.0, 18.020768], [13.7764, 0.0, 22.741609], [17.279261, 0.0, 27.476974], [17.683669, 1.5115, 18.06283], [6.442645, 1.5115, 22.741609], [9.710392, 1.5115, 27.429737], [15.158527, 0.0, 14.359679], [3.994385, 0.0, 19.064666], [7.391554, 0.0, 23.771312], [8.030354, 1.5115, 14.231699], [11.328141, 1.5115, 19.064666], [14.752826, 1.5115, 23.76798], [8.639315, 0.0, 19.041547], [12.036483, 0.0, 23.748193], [15.539853, 0.0, 28.45318], [15.945553, 1.5115, 19.044879], [19.370238, 1.5115, 23.748193], [8.000514, 1.5115, 28.58116], [10.25923, 0.0, 16.146268], [13.629456, 0.0, 20.881862], [17.057726, 0.0, 25.623207], [17.414052, 1.5115, 16.229226], [6.2957, 1.5115, 20.881862], [9.682754, 1.5115, 25.57595], [13.640654, 0.0, 17.189652], [17.068923, 0.0, 21.930998], [5.771639, 0.0, 26.666591], [6.348114, 1.5115, 17.236909], [9.735168, 1.5115, 21.930998], [13.284327, 1.5115, 26.583633]]}}, "run_times": ["r²SCAN relaxation of a strained layer in the DFT code (20 atoms): 40 s on 16 vCPUs (Intel Xeon).", "r²SCAN bands and permittivity of a strained layer in the DFT code (20 atoms): 69 s on 16 vCPUs (Intel Xeon).", "r²SCAN, HSE06, dielectric-dependent hybrid and spin–orbit levels of a strained layer in the DFT code (20 atoms): 44 s on 16 vCPUs (AMD EPYC).", "r²SCAN relaxation of a strained layer in the DFT code (20 atoms): 17 s on 16 vCPUs (AMD EPYC).", "r²SCAN bands and permittivity of a strained layer in the DFT code (20 atoms): 167 s on 16 vCPUs (AMD EPYC).", "r²SCAN, HSE06, dielectric-dependent hybrid and spin–orbit levels of a strained layer in the DFT code (20 atoms): 42 s on 16 vCPUs (AMD EPYC).", "r²SCAN relaxation of the superlattice (120 atoms): 66 s on 16 vCPUs (Intel Xeon)."]}